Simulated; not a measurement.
{"formula": "Ta3Sn", "space_group": "Pm-3n", "property": "electron–phonon coupling and superconductivity", "method": {"name": "Harmonic phonons and their coupling to the electrons by linear response in PBEsol, with spin–orbit coupling, and then the isotropic Eliashberg equations, with an assumed μ* of 0.13, the conventional value (arXiv:cond-mat/9604124), which we take at the phonons' root mean square energy", "program": "dft", "known_error": "In our tests on 11 heavy superconductors it gave 0.4 to 3.4 times the measured transition temperatures, and typically 0.8 times."}, "notes": ["The mesh of phonons stands for a supercell 16 Å wide. The electrons' smearing of 0.4 eV, with which the phonons were calculated, can hide a weak charge-density wave. For the sums over the Fermi surface, the phonons and their coupling were interpolated onto a much denser mesh.", "Our own script gets the gap at 0 K, which is Δ and not 2Δ, from the isotropic transition by Mitrović's fit, the coherence length from that gap, and the penetration depth from λ and the plasma energy, as means over directions for a crystal without defects.", "It's in PBEsol since we don't run r²SCAN's linear response with spin–orbit coupling."], "caution": "Some of these results are doubtful; see the notes after them.", "structure": {"cell": {"a": 5.293}, "sites": [["Ta", "6c", 0.25, 0, 0.5], ["Sn", "2a", 0, 0, 0]], "relaxed_in": "r²SCAN", "starting_structure": "a measured one from the Crystallography Open Database"}, "values": {"electron_phonon_coupling_lambda": 2.13, "lambda_by_the_element_that_moves": {"Ta": 1.76, "Sn": 0.37}, "three_lowest_branches_share_of_lambda_percent": 33, "most_strongly_coupled_share_of_the_zone_that_gives_half_of_lambda_percent": 39, "superconducting_temperature_K": 21, "superconducting_temperature_at_other_mu_star_K": {"0.10": 23, "0.16": 18}, "superconducting_temperature_anisotropic_K": 19, "superconducting_temperature_by_mcmillans_formula_K": 17, "superconducting_temperature_by_allen_and_dynes_formula_K": 20, "superconducting_gap_meV": 4.3, "gap_spread_percent": 21, "london_penetration_depth_nm": 98, "coherence_length_nm": 3.4, "sommerfeld_coefficient_with_phonon_enhancement_mJ_per_K2_per_mol_of_formula_units": 54, "states_of_both_spins_at_fermi_level_per_eV_per_atom": 1.84, "plasma_energy_eV": 3.6, "root_mean_square_fermi_speed_1e6_m_per_s": 0.22, "coupling_weighted_logarithmic_mean_phonon_energy_meV": 11, "coupling_weighted_root_mean_square_phonon_energy_meV": 14, "lambda_times_mean_square_phonon_energy_meV2": 390, "phonon_energy_below_which_half_of_lambda_lies_meV": 11, "highest_phonon_energy_meV": 25}, "measured": ["Measured: superconducting temperature 8.4 K (A15, highest reported, composition may deviate from 3:1).", "Measured: superconducting temperature 8.35 K (A15).", "Measured: superconducting temperature 6.4 K (A15)."], "ground_state": {"method": "r²SCAN", "program": "dft", "energy_above_hull_meV_per_atom": 0, "magnetic_order": "none"}, "notes_on_the_results": {"notes": ["Those differ slightly, which adds to the error of any difference between the runs, and can by itself fail a check.", "The values aren't for the structure given, but for the one to which it relaxes again in PBEsol without spin–orbit coupling, where its volume is 1.9% smaller.", "The density of states is averaged over much less than 0.1 eV, and a mean over that range differs from it.", "The anisotropic transition temperature is from equations that let the gap vary over the Fermi surface, and follow the density of states away from the Fermi level. At a quarter of that temperature, the middle 90% of the states at the Fermi level have gaps of 3.67 to 4.52 meV, a spread of 21% of their mean.", "With an eighth of the points on the mesh for the Fermi surface, λ comes out within 1%, and the transition 1.2 K higher. The density of states on the mesh for the Fermi surface is 8% above the converged one, so λ is probably about as much too high. The figure that is given for the states at the Fermi level is the converged one, and not the mesh's. There were 3 runs, in which the phonons' mesh, the k-points and the Fermi surface's mesh stood for supercells of the following widths. The run at 16, 32 and 84 Å gave this result. At 16, 32 and 116 Å, the Fermi surface wasn't well resolved, and λ was 2.17. At 16, 32 and 158 Å, the Fermi surface wasn't well resolved, and λ was 2.18. No larger mesh was tried, by our limits on a calculation's memory and time. The phonons' own mesh wasn't refined. The phonons were calculated directly at none of the wavevectors that would double the primitive cell, so an instability there could be missed. Correcting the interpolated phonons on a finer mesh of k-points moves λ by 16%, so it is rougher than usual.", "Its λ is over 1.3, and one so large is often overstated. In our test, three compounds with one got about two to three times the λ that measurements give. The Fermi level lies on a narrow peak, where the density of states is 68% above its mean over about 0.2 eV either way. The smeared phonons don't feel that peak, and scattering would wash it out, so λ may be too high. Spin fluctuations are left out, and if they are strong here they would lower the transition, or remove it."]}, "run_times": {"this_property": ["PBEsol single point, 2 runs (8 atoms): 6 s (686 k-points) and 8 s (54 k-points) on 4 vCPUs.", "PBEsol relaxation (8 atoms, 256 k-points, 5 steps): 4 s on 4 vCPUs (AMD EPYC 9R45).", "PBEsol+SOC DFPT electron–phonon coupling with its ground state, Boltzmann resistivity and Eliashberg equations (8 atoms, 6×6×6 k-mesh, 3×3×3 q-mesh, 16×16×16 fine k- and q-mesh): 3.2 h on 60 vCPUs (AMD EPYC).", "PBEsol+SOC DFPT electron–phonon coupling with its ground state, Boltzmann resistivity and Eliashberg equations, 2 runs (8 atoms, 6×6×6 k-mesh, 3×3×3 q-mesh): 20 min (22×22×22 fine k- and q-mesh) and 29 min (30×30×30 fine k- and q-mesh) on 60 vCPUs (Intel Xeon).", "Together these used 244 vCPU-hours."]}}